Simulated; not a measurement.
{"formula": "U2Rh2In", "space_group": "P4/mbm", "property": "plasma frequency and Fermi velocity", "method": {"name": "r²SCAN", "program": "The DFT code and BoltzTraP2 26.3.1", "known_error": "In our tests on 28 metals, its plasma frequencies missed the measured ones by 13% in the median and were mostly too high, most of all in the magnets Fe and FeSn, at 1.7 and 2.6 times the measured."}, "notes": ["BoltzTraP2 interpolated the bands from 537 irreducible k-points. The sums over the Fermi surface are at 300 K, without spin–orbit coupling. The plasma frequency is Drude's, unscreened. All electrons are taken to have one mean free path λ, which isn't calculated. Correlations that make electrons heavier are left out.", "In reality an actinide's 5f bands are much changed by spin–orbit coupling and by correlation, which are left out, so these figures are only a rough guide wherever those bands reach the Fermi level.", "These are the figures of the magnetic order that is given, and can change much with that order.", "The remaining notes are on the crystal's structure and ground state.", "A partly filled 5f shell has several states in r²SCAN, and a calculation can end in one that is up to 0.1 eV per atom above the lowest, with another gap and another ranking of the magnetic orders. In our tests, r²SCAN's volumes for metals with moments on uranium ran from 4% too small to 7% too large.", "DFT can miss strong correlation in the 5f bands of uranium, so the real states at the Fermi level may be quite different.", "r²SCAN can give a metal moments that are too large, or that the real one lacks, and can choose the wrong order."], "caution": "The crystal's structure or ground state is in some doubt; see the notes after the results.", "structure": {"cell": {"a": 7.621, "c": 3.627}, "sites": [["U", "4g", 0.1677, 0.6677, 0], ["Rh", "4h", 0.3615, 0.8615, 0.5], ["In", "2b", 0, 0, 0.5]], "relaxed_in": "r²SCAN", "starting_structure": "a calculated one from the Materials Project"}, "values": {"plasma_frequency_eV": 1.71, "rms_fermi_velocity_1e5_m_per_s": 1.62, "resistivity_times_mean_free_path_1e-16_ohm_m2": 30.8, "lowest_plasma_frequency_eV": 1.62, "highest_plasma_frequency_eV": 1.88, "resistivity_times_mean_free_path_along_best_axis_1e-16_ohm_m2": 24.7, "resistivity_times_mean_free_path_along_worst_axis_1e-16_ohm_m2": 35.2}, "ground_state": {"method": "r²SCAN", "program": "dft", "energy_above_hull_meV_per_atom": 23, "magnetic_order": "antiferromagnetic", "kind_of_order_is_decided_in_this_method": false}, "notes_on_the_results": {"notes": ["The plasma frequency is 1.62 eV in the ab plane and 1.88 along c, with a root mean square of 1.71. On their own k-mesh, these sums have 0.90 states per eV and atom at the Fermi level.", "The resistivity times λ is 35.2 × 10⁻¹⁶ Ω m² in the ab plane and 24.7 along c, with a harmonic mean of 30.8.", "The remaining notes are on the crystal's structure and ground state.", "The ground state's moments on uranium are the spins alone, without the orbital moments that spin–orbit coupling brings. The real moments on uranium, and their order, may be quite different, and in many such metals they vanish.", "The magnetic order is undecided, since the lowest states are too close to rank with confidence."]}, "run_times": {"this_property": ["r²SCAN single point with band energies, 11 runs (20 atoms, 256 k-points, spin-polarised): from 2.2 min (bands at 75 k-points) to 5.6 min (bands at 269 k-points) on 16 vCPUs (AMD EPYC), summing to 40 min.", "BoltzTraP2, band interpolation and Boltzmann transport, 4 runs (20 atoms, 34 bands): from 6 s (31 irreducible k-points) to 8 s (537 irreducible k-points) on 4 vCPUs (Intel Xeon), summing to 26 s.", "Together these used 11 vCPU-hours."]}}